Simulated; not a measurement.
{"stack_from_the_bottom_up": "W(110) | about 7.5 O atoms per nm² | W(110)", "subject": "The electrical resistance and the adhesion of a join that holds foreign atoms, such as an etch, a precursor or the air leaves, as at the floor of a via in a chip's wiring.", "series": ["Conductors on both sides of about 7.5 O atoms per nm² (what changes is the conductor)", "W(110) | about 7.5 O atoms per nm² | another conductor (what changes is that conductor, and with it the match of the lattices)", "O between two crystals of W(110) (what changes is its amount)", "About 7.5 foreign atoms per nm² between two crystals of W(110) (what changes is their element)"], "method": {"structure": "Plane-wave PAW r²SCAN in our DFT code, at 0 K, with a smooth cutoff centred on 540 eV and no spin–orbit coupling. The slab has 82 atoms and 57 Å², with vacuum beyond it and a dipole correction. Its crystals share one plane lattice, at which each bulk was relaxed along the normal. Each lead's outer planes keep that bulk's spacing, and the upper ones move as one block. The rest was relaxed with 14 k-points in the plane and 0.2 eV of Gaussian smearing, without spin.", "search": "The learned potentials PET-MAD-XS and PET-MAD proposed forms, in 1,260 relaxations and short anneals. Those varied each crystal's translation and twin, the foreign atoms' places, and the number of each lead's atoms at its face (by whole formula units), which come from or go to its bulk. 3 of 4 independent searches ended within 0.01 J/m² of PET-MAD's lowest. r²SCAN relaxed 13 forms, and the lowest that kept both leads' crystals whole is given. The faces, their orientation and the repeat were chosen, and the foreign atoms were kept at the join and from forming a gas's molecules, so their loss wasn't tried.", "resistance": "Landauer transmission at zero bias between two semi-infinite perfect crystals, from plane-wave PAW DFT in our DFT code, in r²SCAN, PBEsol, LAK (the meta-GGA of Lebeda, Aschebrock and Kümmel) and PBEsol+SOC (with spin–orbit coupling), all on one structure. The junction's potential comes from a slab of 162 atoms, with about 15 Å or more of each crystal, k-points that span 38 Å or more, a Gaussian smearing of 0.1 eV and no search for lower electronic states. Each crystal's potential comes from a bulk run of its own. The plane waves fade out smoothly around 540 eV in r²SCAN, 510 eV in PBEsol, 570 eV in LAK and 510 eV in PBEsol+SOC. The conductance per area, G, is averaged over the electrons' energies at 300 K, with the atoms at rest, and is summed over 100 inequivalent k-points in r²SCAN, on a fixed mesh of 14×14. With G₁ and G₂ the perfect crystals' ballistic conductances, the specific resistance is 1/G − (1/G₁ + 1/G₂)/2, a formula that takes the arriving electrons' directions to be randomised. 1 fΩ m² is 10⁻¹⁵ Ω m².", "adhesion": "The work of separation is the least that was found for a cut at the join, with the foreign atoms free to take any place on either face, so a fast crack may need more. The leads' atoms only relax after each such move, though that can rebuild a face. None comes from or goes to the bulk on parting, so the faces keep any vacancies of the join. The potentials relaxed 1,047 partings, and r²SCAN their best 6. Those came from two independent searches, whose works differed by 0.02 J/m² (0.5%). They tried other places for the foreign atoms only in cuts that ran among them or within about a plane of the nearest, though then from any depth, and only relaxed the other cuts. Each half keeps the stack's plane lattice, and was shaken and relaxed by r²SCAN, with no other search for reconstructions. The energies are single points with 30 k-points and 0.15 eV of smearing, extrapolated to none, each with a search for lower electronic states, which tries other magnetic orders in r²SCAN only. PBEsol and RPBE use r²SCAN's structures, scaled evenly to their own mean volume of the two leads."}, "checks_and_errors": {"resistance": "This method missed its lab check. On sharp joins of 27 pairs of elemental metals, the main method differed from the resistances measured in cold, mostly sputtered multilayers by a factor of 1.8 on average, with 16 too high, and several off by over threefold. A magnet counted by a quarter of the sum of its two spins' resistances. Without the 4 pairs that mix most in those samples the mean factor was 1.6. Where two pairs' measurements differ by over 75%, it ordered them rightly 83% of the time. Through a layer of h-BN it was many orders of magnitude under the one measurement, whose transferred sheet may not have been in clean contact. We found no usable measurement for a conducting liner, a residue or a compound's join. As a second code, SIESTA with TBtrans repeated 88 of our smaller junctions in PBEsol, on the same structures and by the same formula. Of those, 53 had a liner or residue, and 81 were drawn at random. It gave no result on 2 more. It hadn't finished 2 more. Our DFT code's whole resistance differed from SIESTA's by a median 1.9%, and by at most 17%.", "adhesion": "Works of adhesion missed our lab check, on 12 similar pairs, nearly all with Cu. Clean cells at 0 K differed from the measurements, most of which were made hot, by 99% of their size on average (10 too high).", "our_tests_of_these_stacks": "In 12 stacks, longer leads with refined k-points moved the resistance by under 4%, but by 9% through graphene. In eight, denser k-points moved the work by under 1%. The structure is far less sure. Nearly tied forms have differed twofold in resistance. In ten such joins a repeat of 1.6 to 2 times the area, with nearly the same amount, changed the resistance by a median 11% and by up to 33%. It changed the work by a median 11% and by up to 43%, except that the weakest join's doubled. Those changes include any misses of the searches. In 12 drawn at random, a search of twice the effort from another seed ended over 0.01 J/m² lower twice and higher twice, by up to 0.09 J/m² (about 4% of a typical work). ", "limits": "A join with foreign atoms is in the lowest form that was found with the conductors' faces free to rearrange, and not as a process would leave it. Leads of one conductor are aligned or twinned, so their clean join has no ordinary grain boundary and little or no resistance, whereas two conductors' has its own. The repeat is too small for wide islands. Semilocal functionals can make an oxide or a halide conduct too well."}, "layers_in_r²SCAN": {"lower W": {"crystal": "bcc", "surface_cells": 8, "principal_strains_in_the_plane_percent": [0.0, 0.0], "strain_along_the_normal_percent": 0.0}, "O": {"atoms": {"O": 4}, "atoms_per_nm2": 7.0, "range_of_their_heights_A": 1.95}, "upper W": {"crystal": "bcc", "surface_cells": 8, "principal_strains_in_the_plane_percent": [0.0, 0.0], "strain_along_the_normal_percent": 0.0, "least_angle_between_its_closest_rows_and_those_of_the_crystal_below_deg": 0}, "the_conductor's_atoms_at_the_join_beyond_two_perfect_faces": -2}, "resistance": {"by_method": {"r²SCAN": {"specific_resistance_fOhm_m2": 0.894, "conductance_per_fOhm_m2": 0.4668, "perfect_crystal's_ballistic_conductance_per_fOhm_m2": 0.801, "percent_of_channels_reflected": 41.7, "change_in_the_resistance_on_every_other_k_point_percent": -4.5}, "PBEsol": {"specific_resistance_fOhm_m2": 0.837, "conductance_per_fOhm_m2": 0.51, "perfect_crystal's_ballistic_conductance_per_fOhm_m2": 0.89, "percent_of_channels_reflected": 42.7, "change_in_the_resistance_on_every_other_k_point_percent": -0.2}, "LAK": {"specific_resistance_fOhm_m2": 0.924, "conductance_per_fOhm_m2": 0.4238, "perfect_crystal's_ballistic_conductance_per_fOhm_m2": 0.697, "percent_of_channels_reflected": 39.2, "change_in_the_resistance_on_every_other_k_point_percent": 0.3}, "PBEsol+SOC": {"specific_resistance_fOhm_m2": 1.1, "conductance_per_fOhm_m2": 0.4102, "perfect_crystal's_ballistic_conductance_per_fOhm_m2": 0.746, "percent_of_channels_reflected": 45.0, "change_in_the_resistance_on_every_other_k_point_percent": -3.0}}, "range_across_methods_as_percent_of_their_mean": 27.8, "what_it_adds_to_a_via_of_10_by_10_nm_in_r²SCAN_ohm": 8.94}, "adhesion": {"the weakest cut": {"work_of_separation_J_m2": {"r²SCAN": 3.86, "PBEsol": 4.11, "RPBE": 2.94}, "O_atoms_on_each_half": {"lower": 1, "upper": 3}, "outer_layers_of_each_relaxed_half_ending_at_its_face": {"lower": "8 W / 8 W / 1 O", "upper": "8 W / 6 W / 3 O"}, "work_functions_of_the_parted_faces_in_r²SCAN_eV": {"lower half": 4.87, "upper half": 5.31}}}, "other_low_forms": [{"r²SCAN_energy_over_the_given_form_J_m2": 0.145, "r²SCAN_specific_resistance_fOhm_m2": 0.805}], "with_copper_for_comparison": {"Cu(111) | about 7.5 O atoms per nm² | Cu(111)": {"specific_resistance_fOhm_m2": {"r²SCAN": 1.27, "PBEsol": 1.19, "LAK": 1.32}, "work_of_separation_J_m2": {"r²SCAN": 1.55, "PBEsol": 1.49, "RPBE": 0.67}}}, "bonds_and_charges_in_r²SCAN": {"O": {"its_atoms": {"O": {"atoms": 4, "mean_bader_charge_e": -1.2}}, "their_neighbours": {"O-O": {"shortest_A": 2.65}, "O-W": {"shortest_A": 2.01, "within_2.53_A": {"for_each_atom": 4.5, "mean_A": 2.15}}}, "the_leads'_atoms_within_its_range_of_heights": {"W": {"atoms": 6, "mean_bader_charge_e": 0.24}}, "the_leads'_atoms_that_it_touches_beyond_that_range": {"W": {"atoms": 10, "mean_bader_charge_e": 0.29}}}, "the leads' deeper relaxed planes": {"lower W": {"W": {"atoms": 11, "mean_bader_charge_e": 0.02}}, "upper W": {"W": {"atoms": 16, "mean_bader_charge_e": 0.02}}}, "net_bader_charge_e_per_nm2": {"O": -8.4}}, "notes": ["From the bottom up, the repeat's layers of atoms around the O are 8 W / 8 W / 2 O / 6 W / 2 O / 8 W / 8 W, with 2.2, 1.3, 1.0, 0.9, 1.3 and 2.2 Å between their mean heights. The plane there that the fewest bonds between the leads' atoms cross has 84% as many as in the lower crystal, counting a bond as fading from 2.83 to 3.16 Å."], "structure": {"about": "The relaxed slab. Its first 16 atoms and its next 16 are perfect crystal, which the lower and the upper lead continue.", "cell_A": [[7.7624, 0.0, 0.0], [2.5875, 7.3185, 0.0], [0.0, 0.0, 34.0]], "atoms_A": [["W", 5.175, 3.659, 8.741], ["W", 5.175, 6.404, 8.741], ["W", 2.587, 1.83, 8.741], ["W", 2.587, 4.574, 8.741], ["W", 0.0, 0.0, 8.741], ["W", 7.762, 2.744, 8.741], ["W", 7.762, 5.489, 8.741], ["W", 5.175, 0.915, 8.741], ["W", 6.469, 4.574, 6.5], ["W", 3.881, 0.0, 6.5], ["W", 3.881, 2.744, 6.5], ["W", 3.881, 5.489, 6.5], ["W", 1.294, 0.915, 6.5], ["W", 1.294, 3.659, 6.5], ["W", 9.056, 6.404, 6.5], ["W", 6.469, 1.83, 6.5], ["W", 3.699, 2.957, 24.433], ["W", 3.699, 0.212, 24.433], ["W", 6.287, 4.786, 24.433], ["W", 6.287, 2.042, 24.433], ["W", 8.874, 6.616, 24.433], ["W", 8.874, 3.872, 24.433], ["W", 1.112, 1.127, 24.433], ["W", 3.699, 5.701, 24.433], ["W", 4.993, 3.872, 26.674], ["W", 4.993, 1.127, 26.674], ["W", 7.581, 5.701, 26.674], ["W", 7.581, 2.957, 26.674], ["W", 7.581, 0.212, 26.674], ["W", 2.406, 4.786, 26.674], ["W", 2.406, 2.042, 26.674], ["W", 4.993, 6.616, 26.674], ["W", 1.233, 0.947, 15.464], ["W", 9.011, 3.72, 15.445], ["W", 8.923, 6.549, 15.49], ["W", 6.439, 4.775, 15.489], ["W", 3.732, 5.493, 15.45], ["W", 2.584, 1.928, 13.291], ["W", 2.542, 4.643, 13.195], ["W", 7.754, 0.047, 13.244], ["W", 7.737, 2.778, 13.242], ["W", 7.77, 5.441, 13.109], ["W", 5.184, 0.87, 13.144], ["W", 5.118, 3.691, 13.285], ["W", 5.137, 6.46, 13.307], ["W", 3.876, 2.759, 11.0], ["W", 3.888, 5.511, 11.001], ["W", 1.298, 0.929, 11.014], ["W", 1.297, 3.646, 10.97], ["W", 9.066, 6.403, 10.954], ["W", 6.459, 1.835, 10.988], ["W", 6.453, 4.579, 10.98], ["W", 3.867, 0.007, 10.987], ["W", 7.614, 0.174, 17.69], ["W", 2.402, 4.828, 17.821], ["W", 2.403, 2.08, 17.785], ["W", 5.056, 6.576, 17.643], ["W", 5.036, 3.801, 17.622], ["W", 5.002, 1.021, 17.637], ["W", 7.63, 5.628, 17.737], ["W", 7.596, 2.903, 17.688], ["W", 1.124, 1.115, 19.949], ["W", 3.719, 5.691, 19.956], ["W", 3.716, 2.945, 19.948], ["W", 3.708, 0.191, 19.932], ["W", 6.282, 4.758, 19.935], ["W", 6.284, 2.021, 19.923], ["W", 8.874, 6.622, 19.965], ["W", 8.867, 3.866, 19.983], ["W", 2.411, 2.038, 22.188], ["W", 5.002, 6.612, 22.189], ["W", 5.0, 3.866, 22.187], ["W", 4.996, 1.126, 22.186], ["W", 7.579, 5.702, 22.191], ["W", 7.58, 2.952, 22.19], ["W", 7.584, 0.211, 22.186], ["W", 2.408, 4.785, 22.192], ["O", 6.937, 6.681, 14.539], ["O", 3.235, 3.577, 16.397], ["O", 4.401, 2.14, 14.492], ["O", 3.188, 0.808, 16.44], ["W", 6.353, 2.0, 15.47]]}, "run_times": ["r²SCAN relaxation of a bulk crystal, in our DFT code (1 atoms): 5 s on 8 vCPUs (AMD EPYC).", "r²SCAN relaxation of the bulk crystals on their common plane lattice, in our DFT code (1 atoms): 9 s on 16 vCPUs (AMD EPYC).", "search for the stack's forms with the learned potentials PET-MAD-XS and PET-MAD, 4 runs (82 atoms): 1,438 to 2,052 s each on 16 vCPUs (AMD EPYC, Intel Xeon).", "r²SCAN relaxation of the stack, in our DFT code, 13 runs (81 to 84 atoms): 19 to 45 s each on one H200.", "r²SCAN single point of a strained bulk crystal, in our DFT code (1 atoms): 16 s on 16 vCPUs (AMD EPYC).", "r²SCAN single point, in our DFT code, 3 runs (49 to 82 atoms): 23 to 39 s each on one H200.", "search for the weakest cut with the learned potentials PET-MAD-XS and PET-MAD, 2 runs (82 atoms): 375 to 425 s each on 16 vCPUs (AMD EPYC).", "r²SCAN relaxation of one of the parted halves, in our DFT code, 11 runs (40 to 49 atoms): 8 to 13 s each on one H200.", "r²SCAN relaxation of one of the parted halves, in our DFT code (33 atoms): 65 s on 16 vCPUs (AMD EPYC).", "r²SCAN single point, in our DFT code (33 atoms): 521 s on 16 vCPUs (AMD EPYC).", "PBEsol relaxation of a bulk crystal, in our DFT code (1 atoms): 5 s on 16 vCPUs (AMD EPYC).", "PBEsol single point, in our DFT code (33 atoms): 198 s on 16 vCPUs (Intel Xeon).", "RPBE relaxation of a bulk crystal, in our DFT code (1 atoms): 6 s on 16 vCPUs (AMD EPYC).", "RPBE single point, in our DFT code (33 atoms): 235 s on 16 vCPUs (AMD EPYC).", "PBEsol single point, in our DFT code, 2 runs (49 to 82 atoms): 19 to 25 s each on one H200.", "RPBE single point, in our DFT code, 2 runs (49 to 82 atoms): 15 to 23 s each on one H200.", "r²SCAN transmission in our DFT code, 2 runs (162 atoms): 82 to 87 s each on one H200.", "PBEsol transmission in our DFT code (162 atoms): 72 s on one H200.", "LAK transmission in our DFT code (162 atoms): 88 s on one H200.", "PBEsol+SOC transmission in our DFT code (162 atoms): 366 s on one H200."]}